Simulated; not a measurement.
{"formula": "Hf5Sn3N", "space_group": "P6_3/mcm", "property": "Bader charges", "method": {"name": "r²SCAN, with Bader's analysis of the density", "program": "our DFT code", "known_error": "In our tests on over 100 crystals, our DFT code's and VASP's mean charges of an element differed by 0.01 e in the median, and by about 0.3 e at most, in perchlorates, where our DFT code's match a calculation with all the electrons."}, "notes": ["Sites are numbered by element in the order of the structure's list, and are given only where an element's atoms differ by 0.05 e or more.", "A Bader charge is not an oxidation state: in a salt it's usually smaller, and in an alloy it also counts how the atoms share the space.", "Our own script averages the atoms' charges, and gives any maximum of the density on a bond between two like atoms of a non-metal or metalloid to those atoms.", "Electrons between the atoms, as in an electride, count as an atom's unless the density has a maximum there.", "The values leave out spin–orbit coupling."], "structure": {"cell": {"a": 8.343, "c": 5.702}, "sites": [["Hf", "4d", "1/3", "2/3", 0], ["Hf", "6g", 0.222, 0, 0.25], ["Sn", "6g", 0.5952, 0, 0.25], ["N", "2b", 0, 0, 0]], "relaxed_in": "r²SCAN", "starting_structure": "a calculated one from the Alexandria database"}, "values": {"mean_charges_e": {"Hf": 1.32, "Sn": -1.56, "N": -1.89}, "charges_of_unlike_sites_e": {"Hf1": 1.01, "Hf2": 1.52}, "mean_basin_volumes_Å3": {"Hf": 15.5, "Sn": 27.3, "N": 12.5}}, "ground_state": {"method": "r²SCAN", "program": "our DFT code", "energy_above_hull_meV_per_atom": 0, "magnetic_order": "none"}, "run_times": {"this_property": ["Our DFT code, r²SCAN single point with Bader charges (18 atoms, 324 k-points): 2.4 min on 4 vCPUs (Intel Xeon)."]}}